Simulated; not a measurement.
{"formula": "Li2PbMgO4", "space_group": "I-4m2", "property": "Bader charges", "method": {"name": "r²SCAN, with Bader's analysis of the density", "program": "our DFT code", "known_error": "In our tests on over 100 crystals, our DFT code's and VASP's mean charges of an element differed by 0.01 e in the median, and by about 0.3 e at most, in perchlorates, where our DFT code's match a calculation with all the electrons."}, "notes": ["A Bader charge is not an oxidation state: in a salt it's usually smaller, and in an alloy it also counts how the atoms share the space.", "Our own script averages the atoms' charges, and gives any maximum of the density on a bond between two like atoms of a non-metal or metalloid to those atoms.", "The values leave out spin–orbit coupling.", "The remaining notes are on the crystal's structure and ground state.", "The gap in r²SCAN is typically 20 to 30% too narrow, by our tests."], "values": {"mean_charges_e": {"Li": 0.9, "Pb": 2.1, "Mg": 1.75, "O": -1.41}, "mean_basin_volumes_Å3": {"Li": 3.2, "Pb": 13.1, "Mg": 4.7, "O": 14.8}}, "structure": {"cell": {"a": 4.341, "c": 8.838}, "sites": [["Li", "2a", 0, 0, 0], ["Li", "2c", 0, 0.5, 0.25], ["Pb", "2b", 0, 0, 0.5], ["Mg", "2d", 0, 0.5, 0.75], ["O", "4e", 0, 0, 0.2606], ["O", "4f", 0, 0.5, 0.5153]], "relaxed_in": "r²SCAN", "starting_structure": "a calculated one, made by putting other elements into a structure from the Materials Project or the Crystallography Open Database and relaxing it with the learned potential PET-OMat"}, "ground_state": {"method": "r²SCAN", "program": "our DFT code", "energy_above_hull_meV_per_atom": 11, "magnetic_order": "none"}, "run_times": {"this_property": ["Our DFT code, r²SCAN single point with Bader charges (8 atoms, 432 k-points): 11 s on 4 vCPUs (Intel Xeon)."]}}